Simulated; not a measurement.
{"formula": "Cs2SnP2Se6", "space_group": "P2_1/c", "property": "formation and cohesive energy", "units": {"formation energy": "eV per atom", "cohesive energy": "eV per atom"}, "notes": ["The measured volume is a single paper's, mostly at room temperature, and other papers' can differ from it by 1 or 2%.", "These energies are for 0 K, without zero-point motion, and without spin–orbit coupling unless their method names it.", "The starting structure is a measured one from the Crystallography Open Database, with 44 atoms in the primitive cell.", "A method without structure_from relaxed the crystal itself. Its time sums all of its runs on this crystal, with any search of magnetic orders. A method with structure_from starts from that ground state, whose runs its time leaves out, and so does one with relaxed_again_from, which then relaxes the crystal by its own method. Runs on elements and free atoms, which many crystals share, are mostly left out too. Machines differ, so like runs' times can differ severalfold. K-points are counted before symmetry."], "calculated": {"the local density approximation": [{"method": "LDA", "program": "our DFT code", "notes": ["Its PAW files were made for PBE, and in tests two programs' LDA formation energies typically differed by 0.01 eV per atom, and by 0.02 in oxides."], "values": {"formation energy": -0.596}, "volume_above_measured_percent": -8.0, "vCPU_hours": 1.4, "longest_run": "Our DFT code, LDA single point with band energies (44 atoms, 8 k-points, bands at 57 k-points): 1.8 min on 16 vCPUs (Intel Xeon)", "notes_on_the_results": {"notes": ["Its formation energy is from bcc Cs (space group Im-3m), white Sn (space group I4_1/amd; LDA puts this form 18 meV per atom lower than grey Sn), black P (space group Cmce; measured enthalpies usually start from red P or else from white P, which lies higher) and trigonal Se (space group P3_121)."]}}], "GGAs": [{"method": "AM05", "program": "VASP 6.6.1", "values": {"formation energy": -0.62}, "volume_above_measured_percent": 5.9}, {"method": "BLYP", "program": "our DFT code", "values": {"formation energy": -0.621}, "volume_above_measured_percent": 24.7, "vCPU_hours": 1.8, "longest_run": "Our DFT code, BLYP relaxation (44 atoms, 8 k-points, 8 steps): 2.2 min on 16 vCPUs (Intel Xeon)"}, {"method": "PBE", "program": "VASP 6.6.1", "values": {"formation energy": -0.625}, "volume_above_measured_percent": 9.4}, {"method": "PBE", "program": "our DFT code", "values": {"formation energy": -0.626}, "volume_above_measured_percent": 9.4, "vCPU_hours": 1.1, "longest_run": "Our DFT code, PBE relaxation (44 atoms, 36 k-points, 2 steps): 83 s on 16 vCPUs (Intel Xeon)"}, {"method": "PBEsol", "program": "our DFT code", "values": {"formation energy": -0.601}, "volume_above_measured_percent": -1.8, "vCPU_hours": 0.81, "longest_run": "Our DFT code, PBEsol relaxation (44 atoms, 8 k-points, 9 steps): 50 s on 16 vCPUs (AMD EPYC)", "notes_on_the_results": {"notes": ["Its formation energy is from bcc Cs (space group Im-3m), white Sn (space group I4_1/amd; PBEsol puts this form 26 meV per atom lower than grey Sn), black P (space group Cmce; measured enthalpies usually start from red P or else from white P, which lies higher) and trigonal Se (space group P3_121)."]}}, {"method": "PBEsol", "program": "VASP 6.6.1", "values": {"formation energy": -0.598}, "volume_above_measured_percent": -1.8, "notes_on_the_results": {"notes": ["Its formation energy is from bcc Cs (space group Im-3m), white Sn (space group I4_1/amd; PBEsol puts this form 30 meV per atom lower than grey Sn), black P (space group Cmce; measured enthalpies usually start from red P or else from white P, which lies higher) and trigonal Se (space group P3_121)."]}}, {"method": "revPBE", "program": "our DFT code", "caution": "Some of these results are doubtful; see the notes after them.", "values": {"formation energy": -0.607}, "volume_above_measured_percent": 22.3, "vCPU_hours": 1.5, "longest_run": "Our DFT code, revPBE relaxation (44 atoms, 8 k-points, 8 steps): 98 s on 16 vCPUs (AMD EPYC)", "notes_on_the_results": {"notes": ["Its relaxation moved far from the starting structure, so its bonding may differ from the real crystal's."]}}, {"method": "RPBE", "program": "our DFT code", "caution": "Some of these results are doubtful; see the notes after them.", "values": {"formation energy": -0.603}, "volume_above_measured_percent": 24.8, "vCPU_hours": 1.2, "longest_run": "Our DFT code, RPBE relaxation (44 atoms, 8 k-points, 12 steps): 1.7 min on 16 vCPUs (Intel Xeon)", "notes_on_the_results": {"notes": ["Its relaxation moved far from the starting structure, so its bonding may differ from the real crystal's."]}}], "GGAs with dispersion forces": [{"method": "BEEF-vdW", "program": "VASP 6.6.1", "values": {"formation energy": -0.643}, "volume_above_measured_percent": 11.1}, {"method": "optB86b-vdW", "program": "VASP 6.6.1", "values": {"formation energy": -0.616}, "volume_above_measured_percent": -1.3, "notes_on_the_results": {"notes": ["Its formation energy is from bcc Cs (space group Im-3m), white Sn (space group I4_1/amd; optB86b-vdW puts this form 23 meV per atom lower than grey Sn), black P (space group Cmce; measured enthalpies usually start from red P or else from white P, which lies higher) and trigonal Se (space group P3_121)."]}}, {"method": "optB88-vdW", "program": "VASP 6.6.1", "values": {"formation energy": -0.627}, "volume_above_measured_percent": 0.6}, {"method": "PBE+D3", "program": "our DFT code", "values": {"formation energy": -0.6}, "volume_above_measured_percent": -1.4, "vCPU_hours": 1.1, "longest_run": "Our DFT code, PBE+D3 single point with band energies (44 atoms, 8 k-points, bands at 40 k-points): 85 s on 16 vCPUs (Intel Xeon)", "notes_on_the_results": {"notes": ["Its formation energy is from bcc Cs (space group Im-3m), white Sn (space group I4_1/amd; PBE+D3 puts this form 49 meV per atom lower than grey Sn), black P (space group Cmce; measured enthalpies usually start from red P or else from white P, which lies higher) and trigonal Se (space group P3_121)."]}}, {"method": "rev-vdW-DF2", "program": "VASP 6.6.1", "values": {"formation energy": -0.605}, "volume_above_measured_percent": -0.7}, {"method": "revPBE+D3", "program": "our DFT code", "values": {"formation energy": -0.567}, "volume_above_measured_percent": -1.4, "vCPU_hours": 0.9, "longest_run": "Our DFT code, revPBE+D3 relaxation (44 atoms, 8 k-points, 9 steps): 77 s on 16 vCPUs (AMD EPYC)", "notes_on_the_results": {"notes": ["Its formation energy is from bcc Cs (space group Im-3m), white Sn (space group I4_1/amd; revPBE+D3 puts this form 96 meV per atom lower than grey Sn), black P (space group Cmce; measured enthalpies usually start from red P or else from white P, which lies higher) and trigonal Se (space group P3_121)."]}}, {"method": "rVV10", "program": "VASP 6.6.1", "values": {"formation energy": -0.594}, "volume_above_measured_percent": 0.8}, {"method": "vdW-DF-cx", "program": "VASP 6.6.1", "values": {"formation energy": -0.605}, "volume_above_measured_percent": -2.3, "notes_on_the_results": {"notes": ["Its formation energy is from bcc Cs (space group Im-3m), white Sn (space group I4_1/amd; vdW-DF-cx puts this form 56 meV per atom lower than grey Sn), black P (space group Cmce; measured enthalpies usually start from red P or else from white P, which lies higher) and trigonal Se (space group P3_121)."]}}, {"method": "vdW-DF2", "program": "VASP 6.6.1", "values": {"formation energy": -0.613}, "volume_above_measured_percent": 11.7}, {"method": "vdW-DF3-opt2", "program": "VASP 6.6.1", "values": {"formation energy": -0.599}, "volume_above_measured_percent": -2.1, "notes_on_the_results": {"notes": ["Its formation energy is from bcc Cs (space group Im-3m), white Sn (space group I4_1/amd; vdW-DF3-opt2 puts this form 13 meV per atom lower than grey Sn), black P (space group Cmce; measured enthalpies usually start from red P or else from white P, which lies higher) and trigonal Se (space group P3_121)."]}}], "meta-GGAs": [{"method": "MS2", "program": "VASP 6.6.1", "values": {"formation energy": -0.651}, "volume_above_measured_percent": 5.0, "notes_on_the_results": {"notes": ["Its formation energy is from bcc Cs (space group Im-3m), white Sn (space group I4_1/amd; MS2 puts this form 43 meV per atom lower than grey Sn), black P (space group Cmce; measured enthalpies usually start from red P or else from white P, which lies higher) and trigonal Se (space group P3_121)."]}}, {"method": "r²SCAN", "program": "our DFT code", "values": {"formation energy": -0.724, "cohesive energy": 3.14}, "volume_above_measured_percent": 5.2, "vCPU_hours": 1.0, "longest_run": "Our DFT code, r²SCAN relaxation (44 atoms, 8 k-points, 9 steps): 70 s on 16 vCPUs (AMD EPYC)"}, {"method": "r²SCAN", "program": "VASP 6.6.1", "values": {"formation energy": -0.723, "cohesive energy": 3.14}, "volume_above_measured_percent": 5.2}, {"method": "r²SCAN+D3", "program": "our DFT code", "values": {"formation energy": -0.717}, "volume_above_measured_percent": 0.6, "vCPU_hours": 1.7, "longest_run": "Our DFT code, r²SCAN+D3 relaxation (44 atoms, 8 k-points, 9 steps): 94 s on 16 vCPUs (Intel Xeon)"}, {"method": "r²SCAN+D4", "program": "our DFT code", "values": {"formation energy": -0.706}, "volume_above_measured_percent": 1.9, "vCPU_hours": 1.3, "longest_run": "Our DFT code, r²SCAN+D4 single point (44 atoms, 36 k-points): 71 s on 16 vCPUs (AMD EPYC)"}, {"method": "r²SCAN+rVV10", "program": "our DFT code", "values": {"formation energy": -0.719, "cohesive energy": 3.29}, "volume_above_measured_percent": -0.2, "vCPU_hours": 2.1, "longest_run": "Our DFT code, r²SCAN+rVV10 relaxation (44 atoms, 8 k-points, 10 steps): 2.2 min on 16 vCPUs (Intel Xeon)"}, {"method": "SCAN", "program": "VASP 6.6.1", "values": {"formation energy": -0.692}, "volume_above_measured_percent": 3.4}, {"method": "r²SCAN+rVV10, corrected for spin–orbit coupling", "program": "our DFT code", "structure_from": "r²SCAN+rVV10", "spin_orbit_shift_from": {"formation energy": "r²SCAN+rVV10+SOC in our DFT code"}, "values": {"formation energy": -0.716}, "vCPU_hours": 0.35, "longest_run": "Our DFT code, r²SCAN+rVV10+SOC single point with band energies (44 atoms, 4 k-points, bands at 12 k-points): 79 s on 16 vCPUs (AMD EPYC)"}, {"method": "r²SCAN, corrected for spin–orbit coupling", "program": "our DFT code", "structure_from": "r²SCAN", "spin_orbit_shift_from": {"formation energy": "r²SCAN+SOC in our DFT code"}, "values": {"formation energy": -0.722}, "vCPU_hours": 0.49, "longest_run": "Our DFT code, r²SCAN+SOC single point with band energies (44 atoms, 4 k-points, bands at 12 k-points): 1.8 min on 16 vCPUs (AMD EPYC)"}], "hybrid functionals": [{"method": "B3LYP", "program": "our DFT code", "caution": "Some of these results are doubtful; see the notes after them.", "values": {"formation energy": -0.691}, "volume_above_measured_percent": 19.3, "vCPU_hours": 5.2, "longest_run": "Our DFT code, B3LYP single point with band energies (44 atoms, 4 k-points, bands at 1 k-point): 4.7 min on 32 vCPUs (Intel Xeon)", "notes_on_the_results": {"notes": ["Its relaxation moved far from the starting structure, so its bonding may differ from the real crystal's."]}}, {"method": "HSE06", "program": "our DFT code", "values": {"formation energy": -0.687}, "volume_above_measured_percent": 8.2, "vCPU_hours": 2.4, "longest_run": "Our DFT code, HSE06 relaxation (44 atoms, 4 k-points, 9 steps): 2.0 min on 32 vCPUs (AMD EPYC)"}, {"method": "HSE06", "program": "VASP 6.6.1", "values": {"formation energy": -0.693}, "volume_above_measured_percent": 7.4}, {"method": "HSE06+D3", "program": "our DFT code", "values": {"formation energy": -0.699}, "volume_above_measured_percent": -4.9, "vCPU_hours": 3.8, "longest_run": "Our DFT code, HSE06+D3 relaxation (44 atoms, 4 k-points, 8 steps): 2.4 min on 32 vCPUs (AMD EPYC)"}, {"method": "HSEsol", "program": "our DFT code", "values": {"formation energy": -0.688}, "volume_above_measured_percent": 0.2, "vCPU_hours": 22, "longest_run": "Our DFT code, HSEsol relaxation (44 atoms, 4 k-points, 6 steps): 25 min on 32 vCPUs (AMD EPYC)"}, {"method": "PBE0", "program": "our DFT code", "values": {"formation energy": -0.697}, "volume_above_measured_percent": 8.0, "vCPU_hours": 3.2, "longest_run": "Our DFT code, PBE0 relaxation (44 atoms, 4 k-points, 8 steps): 3.6 min on 32 vCPUs (AMD EPYC)"}, {"method": "r²SCAN0", "program": "our DFT code", "values": {"formation energy": -0.758}, "volume_above_measured_percent": 4.8, "vCPU_hours": 3.1, "longest_run": "Our DFT code, r²SCAN0 relaxation (44 atoms, 4 k-points, 9 steps): 2.4 min on 32 vCPUs (AMD EPYC)"}, {"method": "r²SCANh", "program": "our DFT code", "values": {"formation energy": -0.74}, "volume_above_measured_percent": 5.1, "vCPU_hours": 4.1, "longest_run": "Our DFT code, r²SCANh relaxation (44 atoms, 4 k-points, 7 steps): 3.6 min on 32 vCPUs (AMD EPYC)"}, {"method": "HSE06, corrected for spin–orbit coupling", "program": "our DFT code", "structure_from": "HSE06", "spin_orbit_shift_from": {"formation energy": "r²SCAN+SOC in our DFT code"}, "values": {"formation energy": -0.685}, "vCPU_hours": 2.5, "longest_run": "Our DFT code, HSE06+SOC single point (44 atoms, 4 k-points): 4.1 min on 32 vCPUs (AMD EPYC)"}]}, "without_a_value": [{"methods": ["r²SCAN in ABINIT"], "why": "It gave no result. Our own script stopped ABINIT's run of band energies, because its log had been silent for 30 minutes. But ABINIT logs only the first k-point of such a run, so it was probably still working. That is listed as an error, though the stop was ours."}, {"methods": ["revTPSS in VASP"], "why": "Our set-up doesn't run it."}, {"methods": ["r²SCAN-L in VASP"], "why": "Our set-up doesn't run it."}, {"methods": ["OFR2 in VASP"], "why": "Our set-up doesn't run it."}], "notes_on_the_results": {"notes_on_several_methods": [{"methods": ["AM05", "BLYP", "PBE", "revPBE", "RPBE", "BEEF-vdW", "optB88-vdW", "rev-vdW-DF2", "rVV10", "vdW-DF2", "r²SCAN", "r²SCAN+D3", "r²SCAN+D4", "r²SCAN+rVV10", "SCAN", "r²SCAN+rVV10, corrected for spin–orbit coupling", "r²SCAN, corrected for spin–orbit coupling", "B3LYP", "HSE06", "HSE06+D3", "HSEsol", "PBE0", "r²SCAN0", "r²SCANh", "HSE06, corrected for spin–orbit coupling"], "note": "Its formation energy is from bcc Cs (space group Im-3m), grey Sn (space group Fd-3m), black P (space group Cmce; measured enthalpies usually start from red P or else from white P, which lies higher) and trigonal Se (space group P3_121)."}]}}